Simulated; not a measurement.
{"formula": "HoZn5", "space_group": "P6_3/mmc", "property": "electric field gradients and quadrupole couplings", "method": {"name": "r²SCAN", "program": "our DFT code", "known_error": "In our tests on 74 crystals, 83 quadrupole couplings of various elements lay typically 10% from the measured ones, and within 25% four times in five, though small ones can be far off."}, "notes": ["The gradients are for atoms at rest. Vzz is the tensor's principal value of largest size. A coupling is the size of eQVzz/h, for the isotope's tabulated quadrupole moment Q (Stone, IAEA, INDC(NDS)-0833, 2021). A site's number counts its element's sites in the structure's order.", "In our tests on five metals of lanthanides with 4f in the core, each relaxed in both codes, our DFT code's and VASP's gradients at atoms other than the lanthanide and Pt differed by up to a quarter, and small ones and their asymmetries by more.", "Any hyperfine field from the 4f moments of Ho is left out.", "The remaining notes are on the crystal's structure and ground state.", "Ho is calculated as trivalent, with its 4f electrons held in the core, so their moment and levels are left out. Its PAW file is pslibrary's, regenerated with an added f projector that was set by agreement with VASP."], "caution": "Some of these results are doubtful; see the notes after them.", "structure": {"cell": {"a": 8.767, "c": 8.899}, "sites": [["Ho", "6h", 0.1886, 0.3772, 0.25], ["Zn", "2a", 0, 0, 0], ["Zn", "4f", "1/3", "2/3", 0.014], ["Zn", "6g", 0.5, 0, 0], ["Zn", "6h", 0.5682, 0.1364, 0.25], ["Zn", "12k", 0.1613, 0.3226, 0.5929]], "relaxed_in": "r²SCAN", "starting_structure": "a calculated one from the Open Quantum Materials Database"}, "values": {"sites": {"Ho": {"Vzz_1e21_V_per_m2": null}, "Zn1": {"Vzz_1e21_V_per_m2": 5.78, "asymmetry": 0.0, "Vzz_axis": "along c", "isotope": "67Zn", "quadrupole_coupling_size_MHz": 17.0, "highest_NQR_line_MHz": 5.11}, "Zn2": {"Vzz_1e21_V_per_m2": 1.27, "asymmetry": 0.0, "Vzz_axis": "along c", "isotope": "67Zn", "quadrupole_coupling_size_MHz": 3.74, "highest_NQR_line_MHz": 1.12}, "Zn3": {"Vzz_1e21_V_per_m2": -2.13, "asymmetry": 0.95, "Vzz_axis": "at 37° to its shortest bond (to Zn)", "isotope": "67Zn", "quadrupole_coupling_size_MHz": 6.28, "highest_NQR_line_MHz": 1.68}, "Zn4": {"Vzz_1e21_V_per_m2": 3.27, "asymmetry": 0.74, "Vzz_axis": "at right angles to c", "isotope": "67Zn", "quadrupole_coupling_size_MHz": 9.66, "highest_NQR_line_MHz": 2.67}, "Zn5": {"Vzz_1e21_V_per_m2": -0.58, "asymmetry": 0.36, "Vzz_axis": "towards a neighbouring Zn", "isotope": "67Zn", "quadrupole_coupling_size_MHz": 1.71, "highest_NQR_line_MHz": 0.501}}}, "ground_state": {"method": "r²SCAN", "program": "our DFT code", "energy_above_hull_meV_per_atom": 13, "magnetic_order_without_4f_moments": "none"}, "notes_on_the_results": {"notes": ["In 10²¹ V/m², Vzz comes out as −6.61 (asymmetry 0.70) at Ho. That isn't given as a value, since the 4f electrons are frozen as a round shell, which leaves out their own gradient.", "At Zn2, a coarser mesh of k-points changes the gradient by 9%.", "At Zn3, a coarser mesh of k-points changes the gradient by 5%.", "At Zn5, a coarser mesh of k-points changes the gradient by 8%.", "Where the asymmetry is near 1, Vzz's sign and axis say little.", "The remaining notes are on the crystal's structure and ground state.", "The crystal lies 13 meV per atom above another structure of this formula, one built by analogy in space group P6/mmm."]}, "run_times": {"this_property": ["Our DFT code, r²SCAN single point with electric field gradients, 2 runs (36 atoms): 30 s (5×5×5 k-mesh) and 45 s (6×6×6 k-mesh) on 16 vCPUs (Intel Xeon)."]}}